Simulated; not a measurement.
{"title": "HBr splitting its H–Br bond, from starts over Si and NH, on bare β-Si₃N₄(0001) (after 1 HBr)", "sort": "an anion's further protonation", "process": "chemical etching, by neutral molecules or atoms in a vacuum, with no ions, light or solvent", "equation": "*NH + HBr(g) → Br (on 1 Si) + *NH–H", "notation": "A star marks an atom that is bound to the rest of the solid, a dot a dangling bond, and (g) one molecule or atom in the gas. A cation is written with every halogen that touches it, shared ones included, and without its other anions, so that isn't its valence.", "surface": "bare β-Si₃N₄(0001). The surface had already been through *Si + *N + HBr(g) → *Si–Br + *N–H. Each earlier step gave the lowest such product that a search found, whatever its barrier.", "molecules": ["HBr, hydrogen bromide"], "series": [{"series": "A molecule parts over two of the surface's atoms (the etchant: HBr; the proton's relay: none; the earlier steps: 1 × HBr on one anion; the atoms to which its halves are drawn: a cation and NH)", "what_changes": "the surface and its site", "here": "bare β-Si₃N₄(0001); Si and NH"}, {"series": "A molecule parts over two of the surface's atoms (the etchant: HX; the proton's relay: none; the surface: bare β-Si₃N₄(0001); the earlier steps: 1 × HX on one N; the atoms to which its halves are drawn: Si and NH)", "what_changes": "the halogen X", "here": "Br"}], "method": {"slab": "The slab was cut from the bulk crystal, with five atomic planes. Its lowest layers are held at the bulk's places, and their cut bonds are capped with H. Its top was annealed with the learned potential PET-MAD-S 1.6, and r²SCAN+rVV10 then chose among several forms. For this record DFT relaxed all but the 60 held atoms of the slab's 125 (Si₄₅N₆₀H₁₉Br), in a periodic cell of 13.16 by 13.16 Å at 120° (1.50 nm²) that is 25 Å high. The cell's sides and the held atoms' places were set beforehand, with our DFT code, another plane-wave PAW code.", "dft": "Plane-wave PAW DFT in VASP 6.6.1, with a cutoff of 500 eV, the Γ point alone, Gaussian smearing of 0.01 eV and a dipole correction. Each gas is one molecule in a box, at the same cutoff. The PAW datasets are VASP's Br_GW, H_GW, N_GW_new and Si, whose projectors are applied in real space on slabs. Structures were converged on r²SCAN+rVV10's own forces, to 0.03 eV/Å unless a doubt says otherwise, by our optimiser, in which a learned potential only chooses the next point. Each energy is then a single point from a fresh start, with its total moment held at a whole number. Where a closed shell on a slab had orbitals that polarise easily, or a narrow gap, a start with opposed moments was tried too, and a triplet if that won, if the gap was narrow or, in r²SCAN+rVV10, if one atom had filled and empty levels close together. A molecule with a small gap was tried at other total moments. Other methods began from r²SCAN+rVV10's moments, and on a slab kept an open shell's total. The lowest state is given, and that search can miss a lower one. The values in HSE06-D3(BJ), rev-vdW-DF2 and RPBE are such single points on r²SCAN+rVV10's structures, and not those methods' own minima or saddles. RPBE has no dispersion term, so can put a state that dispersion binds, as it does a large adsorbed molecule, far too high. Short launches in RPBE start each run, seed its spins, and print the charges of r²SCAN+rVV10's orbitals, which they then hold still. Their energies and forces, of which VASP can warn, aren't used. HSE06's exact exchange is on VASP's coarser grid (PRECFOCK = Fast), which by an estimate puts about 1% of such cases off by 0.02 to 0.05 eV, or over 10% of a small value.", "search": "Paths were searched with the potential PET-MAD (PET-MAD-S 1.6, learned from r²SCAN without spin), with D3(BJ) added. From 4 choices of reacting atoms it relaxed 96 poses with the bonds half made, tried to climb from 4 of them to saddles, and drove the bonds from 10 other starts, and found 10 paths, repeats included. The choices were of these sorts: over two bonded atoms; over two atoms that aren't bonded. 5 of the lowest paths were then tried in DFT. The record gives one that runs downhill from the gas if there is one, and otherwise the lowest, preferring those without side reactions. Each saddle has a negative curvature in DFT, and was followed down on both sides. A lower path, or another reaction altogether, may exist. Any barrier between the gas and the path's start wasn't searched for in DFT. Beside those counts, a second search from 24 new starts, with another learned potential, offered DFT one further path.", "zero_point_terms": "They are harmonic, from the vibrations of 10 atoms at and around the reacting bonds, with all the others held. DFT's are from central differences of 0.03 Å, which soften the turning of an X–H, so that a free H₂'s or HF's reads up to about 200i cm⁻¹. "}, "known_errors": ["This sort of step hasn't been checked against measurements. Where 17 saddles from the same search were set against experiments, mostly for small molecules on silicon and metals, r²SCAN+rVV10's energy from the gas was off by 0.38 eV on average (70% of their mean size), and too low in 16. These checks, and any counts of repeated searches, are from calculations in our DFT code, another code. The quickest 26 of 28 steps that were searched afresh in both codes had the same sort of outcome, though in one a search found only a part of the path. Their r²SCAN+rVV10 barriers and other energies differed by a mean 0.018 eV (under 2%), and by at most 0.05 eV but for two reaction energies (0.13 and 0.28 eV), whose searches probably found different products. The other 2 weren't compared.", "In a random 44 steps with a whole barrier, a harder search from another seed moved that by a mean 0.04 eV (3%), and lowered no highest saddle by over 0.05 eV, but in two it found only a barrier 0.3 or 0.5 eV (5 or 48%) higher. Of eight with a partial or stray path, it lowered one by 1.05 eV (75% of those barriers' mean). Of 11 with no barrier, it gave a saddle in one. ", "Energies are electronic ones, extrapolated to no smearing, with no zero-point, thermal or entropy terms and no spin–orbit coupling. They hold for this slab and coverage, and the slab's size wasn't varied for this case.", "A surface that earlier steps prepared may not be in its lowest form. "], "doubts": ["This is the cleaved face, whose threefold Si and twofold N atoms have states in the gap. The crystal's own narrow channels run straight through the slab, to its held back."], "reacting_bonds": {"mechanism_searched": "The molecule's Br is drawn towards Si, but may end elsewhere. Its H goes to NH.", "site_and_mechanism": "over two atoms that aren't bonded", "bonds_to_form": ["N97–H127"], "bonds_to_break": ["Br126–H127"], "pairs_that_the_search_drew_together": ["Si90–Br126"]}, "outcome": "One saddle was found on the path.", "values": [{"quantity": "barrier", "definition": "The energy of the saddle less that of the path's start.", "eV": {"r²SCAN+rVV10": 0.08, "HSE06-D3(BJ)": 0.07, "rev-vdW-DF2": 0.1, "RPBE": 0.1}, "agreement": "The slab's 3 methods with dispersion span 0.03 eV.", "zero_point_term_to_add_eV": {"r²SCAN+rVV10": -0.01}}, {"quantity": "saddle's energy from the gas", "definition": "The energy of the saddle less that of the reactants apart. It's negative where the saddle lies below the gas's level.", "eV": {"r²SCAN+rVV10": -0.79, "HSE06-D3(BJ)": -0.86, "rev-vdW-DF2": -0.72, "RPBE": -0.12}, "agreement": "The slab's 3 methods with dispersion agree on the sign, and span 0.14 eV, or 18% of r²SCAN+rVV10's value. RPBE, without dispersion, has the same sign as r²SCAN+rVV10.", "zero_point_term_to_add_eV": {"r²SCAN+rVV10": 0.04}}, {"quantity": "reverse barrier", "definition": "The energy of the saddle less that of the path's end.", "eV": {"r²SCAN+rVV10": 1.21, "HSE06-D3(BJ)": 1.26, "rev-vdW-DF2": 1.14, "RPBE": 1.15}, "agreement": "The slab's 3 methods with dispersion span 0.12 eV, or 10% of r²SCAN+rVV10's value.", "zero_point_term_to_add_eV": {"r²SCAN+rVV10": -0.15}}, {"quantity": "adsorption energy", "definition": "The energy of the path's start less that of the reactants apart. It's negative where the gas binds, before it reacts. Only places near the reacting sites were searched.", "eV": {"r²SCAN+rVV10": -0.87, "HSE06-D3(BJ)": -0.93, "rev-vdW-DF2": -0.82, "RPBE": -0.22}, "agreement": "The slab's 3 methods with dispersion agree on the sign, and span 0.11 eV, or 13% of r²SCAN+rVV10's value. RPBE, without dispersion, has the same sign as r²SCAN+rVV10.", "zero_point_term_to_add_eV": {"r²SCAN+rVV10": 0.05}}, {"quantity": "reaction energy", "definition": "The energy of the path's end less that of the reactants apart. It's negative where the step releases energy. The product is the minimum in which this path ends, and may not be the lowest.", "eV": {"r²SCAN+rVV10": -2.0, "HSE06-D3(BJ)": -2.12, "rev-vdW-DF2": -1.86, "RPBE": -1.27}, "agreement": "The slab's 3 methods with dispersion agree on the sign, and span 0.26 eV, or 13% of r²SCAN+rVV10's value. RPBE, without dispersion, has the same sign as r²SCAN+rVV10.", "zero_point_term_to_add_eV": {"r²SCAN+rVV10": 0.19}}], "rate_constants": {"about": "log₁₀ of rates in s⁻¹ over one saddle at one site, by harmonic transition-state theory. Each takes its method's energies, and r²SCAN+rVV10's quantum vibrations of the atoms that the zero-point terms cover, with those under 50 cm⁻¹ raised to that. The spread is that of the methods with dispersion. It isn't the whole error, since tunnelling, other paths, anharmonic motion and the other atoms' entropy are left out. None is given where a barrier is too low for the theory, or from a molecule that the method binds by under 3kT. They haven't been checked against measurements, and aren't rates of growth or etching.", "tables": [{"of": "From the path's start over the saddle. The molecule can desorb instead, so this doesn't rank gases by how readily they react.", "rates": [{"celsius": 25, "log10_per_second": {"r²SCAN+rVV10": 11.4, "HSE06-D3(BJ)": 11.7, "rev-vdW-DF2": 11.2, "RPBE": 11.1}, "spread_in_decades": 0.5}, {"celsius": 250, "log10_per_second": {"r²SCAN+rVV10": 12.1, "HSE06-D3(BJ)": null, "rev-vdW-DF2": 12.0, "RPBE": 11.9}}]}, {"of": "Backwards from the path's end over the saddle.", "rates": [{"celsius": 25, "log10_per_second": {"r²SCAN+rVV10": -5.0, "HSE06-D3(BJ)": -5.9, "rev-vdW-DF2": -3.8, "RPBE": -4.0}, "spread_in_decades": 2.1}, {"celsius": 250, "log10_per_second": {"r²SCAN+rVV10": 2.9, "HSE06-D3(BJ)": 2.5, "rev-vdW-DF2": 3.6, "RPBE": 3.5}, "spread_in_decades": 1.1}, {"celsius": 600, "log10_per_second": {"r²SCAN+rVV10": 7.2, "HSE06-D3(BJ)": 7.0, "rev-vdW-DF2": 7.7, "RPBE": 7.6}, "spread_in_decades": 0.7}]}]}, "notes": ["A separate search over sites and conformers found no product of this equation alone that lies more than 0.05 eV below this path's."], "states": {"about": "All of these are r²SCAN+rVV10's, unless a key names another method. An atom's number is its place in the cell, and a bonded neighbour is any atom within about 1.3 times the sum of the covalent radii, which at a saddle can be a mere contact. Energies count from the surface before the step, with any arriving gas far away. An imaginary wavenumber is from DFT's curvature along a direction that the optimiser's model gave, so its size is roughly a lower limit. Stiff vibrations are the harmonic ones above 1300 cm⁻¹, of the atoms around the reacting bonds alone. A slab's gap and edges are those of the whole thin slab at its k-points, surface states and underside included, so they aren't the material's own. Where a molecule has no bound empty level, its LUMO is a state of its box. The dipole is the whole cell's, and is positive where its positive end is on top. Bader's charges are from VASP's smooth valence density, in basins that critic2 found, and in tests lay up to 0.23 e from those of our DFT code (about 6% of Si's, and 10% of H's). ", "in_order": [{"state": "the surface before the step", "is": "a minimum", "stiff_vibrations_per_cm": [3500], "bonded_neighbours_Å": {"Si90": "N102 1.60, N84 1.70, N96 1.74", "N97": "H125 1.02, Si86 1.71, Si70 1.72"}, "bader_charges_e": {"Si90": 2.9, "N97": -2.0}, "gap_eV": {"r²SCAN+rVV10": 2.79, "HSE06-D3(BJ)": 3.69}, "band_edges_from_the_vacuum_eV": {"r²SCAN+rVV10": {"highest_filled": -6.16, "lowest_empty": -3.37}, "HSE06-D3(BJ)": {"highest_filled": -6.71, "lowest_empty": -3.02}}, "dipole_e_Å": -1.12}, {"state": "the arriving gas", "is": "a molecule of HBr", "lengths_Å": {"Br126–H127": 1.42}, "stiff_vibrations_per_cm": [2650], "bonded_neighbours_Å": {"Br126": "H127 1.42", "H127": "Br126 1.42"}, "bader_charges_e": {"Br126": -0.13, "H127": 0.13}, "homo_lumo_gap_eV": {"r²SCAN+rVV10": 6.77, "HSE06-D3(BJ)": 7.31}}, {"state": "the path's start", "is": "a minimum", "energy_eV": -0.87, "lengths_Å": {"N97–H127": 2.63, "Br126–H127": 1.5, "Si90–Br126": 2.49}, "stiff_vibrations_per_cm": [1850, 3500], "bonded_neighbours_Å": {"Si90": "N102 1.61, N84 1.73, N96 1.78, Br126 2.49", "N97": "H125 1.02, Si86 1.69, Si70 1.71", "Br126": "H127 1.50, Si90 2.49", "H127": "Br126 1.50"}, "bader_charges_e": {"Si90": 2.93, "N97": -1.99, "Br126": -0.25, "H127": 0.26, "sum over the atoms from the gas": 0.01}, "gap_eV": {"r²SCAN+rVV10": 2.82, "HSE06-D3(BJ)": 3.73}, "dipole_e_Å": -0.76}, {"state": "the saddle", "is": "a saddle", "energy_eV": -0.79, "lengths_Å": {"N97–H127": 2.07, "Br126–H127": 1.47, "Si90–Br126": 2.47}, "angles_deg": {"Br126–H127–N97": 126}, "imaginary_wavenumber_per_cm": 523, "stiff_vibrations_per_cm": [2148, 3464], "bonded_neighbours_Å": {"Si90": "N102 1.61, N84 1.74, N96 1.77, Br126 2.47", "N97": "H125 1.02, Si86 1.71, Si70 1.74", "Br126": "H127 1.47, Si90 2.47", "H127": "Br126 1.47"}, "bader_charges_e": {"Si90": 2.94, "N97": -1.97, "Br126": -0.23, "H127": 0.26, "sum over the atoms from the gas": 0.03}, "gap_eV": {"r²SCAN+rVV10": 2.82, "HSE06-D3(BJ)": 3.73}, "dipole_e_Å": -0.8}, {"state": "the path's end", "is": "a minimum", "energy_eV": -2.0, "lengths_Å": {"N97–H127": 1.04, "Br126–H127": 2.18, "Si90–Br126": 2.26}, "stiff_vibrations_per_cm": [1539, 3035, 3394], "bonded_neighbours_Å": {"Si90": "N102 1.62, N96 1.79, N84 1.80, Br126 2.26", "N97": "H125 1.02, H127 1.04, Si86 1.84, Si70 1.85", "Br126": "Si90 2.26", "H127": "N97 1.04"}, "bader_charges_e": {"Si90": 2.96, "N97": -1.76, "Br126": -0.68, "H127": 0.49, "sum over the atoms from the gas": -0.19}, "gap_eV": {"r²SCAN+rVV10": 2.61, "HSE06-D3(BJ)": 3.5}, "dipole_e_Å": -1.13}]}, "structures": {"about": "Positions in Å of the reacting groups and the atoms that hold them, with the vacuum along +z. The minima and saddles are r²SCAN+rVV10's. The slab is periodic in its plane, so two bonded atoms may be printed a cell apart.", "the path's start": "Si70 -1.20 10.03 11.54; N84 -2.22 8.62 11.58; Si86 1.47 9.83 13.04; Si90 -2.62 7.62 12.93; N96 -4.36 7.59 13.24; N97 -0.20 10.10 12.93; N102 -1.89 6.19 13.03; H125 -0.63 10.64 13.67; Br126 -2.02 8.69 15.11; H127 -0.53 8.55 15.02", "the saddle": "Si70 -1.20 10.02 11.55; N84 -2.22 8.62 11.58; Si86 1.51 9.83 13.06; Si90 -2.65 7.62 12.93; N96 -4.39 7.59 13.24; N97 -0.19 10.07 12.97; N102 -1.91 6.19 13.02; H125 -0.57 10.75 13.62; Br126 -2.07 8.67 15.09; H127 -0.71 8.88 14.59", "the path's end": "Si70 -1.23 10.02 11.51; N84 -2.19 8.61 11.62; Si86 1.65 9.82 13.08; Si90 -2.62 7.65 13.07; N96 -4.40 7.59 13.21; N97 -0.17 10.06 13.02; N102 -1.92 6.19 13.02; H125 -0.46 10.90 13.53; Br126 -2.12 8.68 15.02; H127 -0.55 9.32 13.65"}, "run_times": ["search for the lowest product with the learned potential PET-MAD and D3(BJ), 2 runs (125 to 127 atoms): 395 to 498 s each on 16 vCPUs (AMD EPYC).", "r²SCAN+rVV10 relaxation in VASP, with the learned potential PET-MAD choosing the steps, 2 runs (123 to 125 atoms): 461 to 950 s each on 16 vCPUs (AMD EPYC).", "r²SCAN+rVV10 single point in VASP, after a rough start in RPBE, 11 runs (123 to 127 atoms): 287 to 391 s each on 32 vCPUs (AMD EPYC, Intel Xeon).", "r²SCAN+rVV10 relaxation of a molecule in VASP, with the learned potential PET-MAD choosing the steps (2 atoms): 61 s on 8 vCPUs (AMD EPYC).", "r²SCAN+rVV10 single point of a molecule in VASP, after a rough start in RPBE (2 atoms): 95 s on 8 vCPUs (AMD EPYC).", "relaxations with the learned potential PET-MAD and D3(BJ) (125 atoms): 293 s on 8 vCPUs (AMD EPYC).", "search for the step's paths with the learned potential PET-MAD and D3(BJ) (127 atoms): 2,104 s on 16 vCPUs (AMD EPYC).", "starts for a second search with the learned potential PET-MAD and D3(BJ) (127 atoms): 341 s on 8 vCPUs (AMD EPYC).", "searches for saddles and their ends with a learned potential, and not DFT (127 atoms): 54 s on one shared H100.", "single points on a second search's paths with the learned potential PET-MAD and D3(BJ) (127 atoms): 74 s on 4 vCPUs (AMD EPYC).", "r²SCAN+rVV10 relaxation in VASP, with the learned potential PET-MAD choosing the steps, 6 runs (125 to 127 atoms): 275 to 840 s each on 32 vCPUs (AMD EPYC, Intel Xeon).", "r²SCAN+rVV10 search for saddles and their ends in VASP, with the learned potential PET-MAD choosing the steps (127 atoms): 6,467 s on 32 vCPUs (AMD EPYC).", "rev-vdW-DF2 single point of a molecule in VASP, after a rough start in RPBE (2 atoms): 32 s on 8 vCPUs (AMD EPYC).", "RPBE single point of a molecule in VASP, after a rough start in RPBE (2 atoms): 15 s on 8 vCPUs (AMD EPYC).", "HSE06-D3(BJ) single point of a molecule in VASP, after a rough start in RPBE (2 atoms): 23 s on 8 vCPUs (AMD EPYC).", "rev-vdW-DF2 single point in VASP, after a rough start in RPBE, 4 runs (125 to 127 atoms): 199 to 500 s each on 16 vCPUs (AMD EPYC).", "RPBE single point in VASP, after a rough start in RPBE, 4 runs (125 to 127 atoms): 160 to 247 s each on 16 vCPUs (AMD EPYC).", "HSE06-D3(BJ) single point in VASP, after a rough start in RPBE, 4 runs (125 to 127 atoms): 301 to 903 s each on 32 vCPUs (AMD EPYC).", "r²SCAN+rVV10 force constants by finite differences in VASP, 4 runs (125 to 127 atoms): 4,637 to 8,529 s each on 32 vCPUs (AMD EPYC).", "r²SCAN+rVV10 force constants by finite differences in VASP (2 atoms): 238 s on 8 vCPUs (AMD EPYC)."]}